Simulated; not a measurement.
{"formula": "K2Na3TlCl6", "space_group": "C2/m", "property": "relaxed structure and formation energy", "method": {"name": "r²SCAN+rVV10", "program": "our DFT code"}, "notes": ["A learned potential took the relaxation's first steps, and DFT finished it. No distortion of lower symmetry was looked for, except any that an order of spins or orbitals brings, so the crystal may be unstable against one.", "The values with spin–orbit coupling rest on a further run, with no atom moved. All the others leave it out. In our tests on six compounds, our DFT code and VASP differed by 0.01 eV per atom on average in the coupling's effect on the formation energy.", "The hull is built from a list of measured and predicted phases of these elements, in the same method. Most of those were relaxed by a learned potential and then loosely by DFT, which in a few left the potential's cell as it was.", "Without spin–orbit coupling, which lowers free atoms of Tl, Pb, Bi and Po, the cohesive energy is too high.", "A label such as Na1 counts that element's sites, in the structure's order.", "The formation energy is relative to bcc K, bcc Na, hcp Tl and Cl₂ molecules.", "Our list of phases has no other structure of this formula, so none was compared.", "Without spin–orbit coupling, the gap in r²SCAN+rVV10 of a halide of Tl or Pb is typically about 10% too narrow.", "With spin–orbit coupling a gap in r²SCAN+rVV10 is usually too narrow, so it needn't be nearer the real one than the gap without."], "values": {"formation_energy_eV_per_atom": -2.014, "energy_above_hull_meV_per_atom": 25, "cohesive_energy_eV_per_atom": 3.3, "band_gap_eV": 4.02, "gap_is_direct": false, "least_direct_gap_eV": 4.41, "density_g_per_cm3": 3.0, "volume_Å3_per_atom": 25.99, "magnetic_order": "none", "formation_energy_with_spin_orbit_eV_per_atom": -2.0, "band_gap_with_spin_orbit_eV": 3.77, "least_direct_gap_with_spin_orbit_eV": 4.15, "dimensions_of_bonding": 3, "is_polar": false, "nearest_neighbours_Å": {"Na–Cl": 2.8, "K–Cl": 3.08, "Tl–Cl": 3.12}, "neighbours": {"K": "6 Cl (2 at 3.08 and 4 at 3.09 Å) [KCl₆ octahedron, angles 84 to 98°]", "Na1 and Na2": "6 Cl at 2.80 to 2.86 Å [NaCl₆ octahedron, angles 85 to 95°]", "Tl": "6 Cl (2 at 3.12 and 4 at 3.14 Å) [TlCl₆ octahedron, angles 82 to 98°]", "Cl1": "3 Na (2 at 2.85 and 1 at 2.86 Å) and 3 K (2 at 3.08 and 1 at 3.09 Å)", "Cl2": "3 Na (1 at 2.82 and 2 at 2.85 Å), 2 K at 3.09 Å and 1 Tl at 3.12 Å", "Cl3": "3 Na (2 at 2.80 and 1 at 2.82 Å), 1 K at 3.09 Å and 2 Tl at 3.14 Å"}, "lowest_mixture_of_other_formulas": [{"formula": "NaCl", "space_group": "Fm-3m", "share_of_atoms": 0.5, "formation_energy_eV_per_atom": -2.147, "structure_is_from": "the Materials Project"}, {"formula": "KCl", "space_group": "Fm-3m", "share_of_atoms": 0.333, "formation_energy_eV_per_atom": -2.288, "structure_is_from": "the Materials Project"}, {"formula": "TlCl", "space_group": "Pm-3m", "share_of_atoms": 0.167, "formation_energy_eV_per_atom": -1.214, "structure_is_from": "the Materials Project"}], "energy_above_that_mixture_meV_per_atom": 25}, "structure": {"cell": {"a": 18.413, "b": 4.137, "c": 8.487, "beta": 105.29}, "sites": [["K", "4i", 0.3346, 0, 0.1709], ["Na", "2a", 0, 0, 0], ["Na", "4i", 0.3335, 0, 0.6705], ["Tl", "2c", 0, 0, 0.5], ["Cl", "4i", 0.1611, 0, 0.0959], ["Cl", "4i", 0.1751, 0, 0.5656], ["Cl", "4i", 0.4924, 0, 0.7736]], "relaxed_in": "r²SCAN+rVV10", "before_relaxation": {"source": "a calculated one from the Alexandria database", "space_group": "C2/m", "cell": {"a": 18.769, "b": 4.253, "c": 8.631, "beta": 104.46}, "sites": [["K", "4i", 0.3338, 0, 0.1694], ["Na", "2a", 0, 0, 0], ["Na", "4i", 0.3336, 0, 0.6697], ["Tl", "2c", 0, 0, 0.5], ["Cl", "4i", 0.1612, 0, 0.096], ["Cl", "4i", 0.1746, 0, 0.5671], ["Cl", "4i", 0.4933, 0, 0.7724]]}}, "notes_on_the_results": {"notes": ["Through its 6 Cl, Na1 shares edges with 6 Na and 2 Tl, and corners with 4 Tl. Through its 6 Cl, Na2 shares edges with 6 Na and 2 Tl, and a corner with 1 Tl. Through its 6 Cl, Tl shares edges with 6 Na and 2 Tl, and corners with 6 Na. That count leaves out K.", "No moments survive from a start with parallel spins.", "The band gap is indirect, from the zone-boundary point k = (1, 0, −0.5) to the zone-boundary point k = (0.5, 0.5, 0). The least direct gap lies at the zone-boundary point k = (0.5, 0.5, 0). Here k is in the reciprocal axes of the conventional cell."], "on_the_method": {"known_error": "On compounds with a large volume per atom in our tests, it missed measured formation enthalpies by 0.06 eV per atom and volumes by 1.7% on average. Its competing phases and elements may have used any of our builds. Put on one zero, their energies agreed within 0.13 meV per atom in nine of ten, but about one magnetic run in fifty ended in another state."}}, "run_times": {"relaxation_and_ground_state": ["The learned potential PET-MAD, first guess at the structure, which DFT may not use (12 atoms): 17 s on 4 vCPUs (Intel Xeon).", "Our DFT code, r²SCAN+rVV10 single point, 2 runs (12 atoms): 6 s (24 k-points) and 9 s (36 k-points, spin-polarised) on 4 vCPUs (AMD EPYC).", "Our DFT code, r²SCAN+rVV10 relaxation, 2 runs (12 atoms): 5 s (36 k-points, 6 steps) and 9 s (135 k-points, 2 steps) on 16 vCPUs (AMD EPYC).", "Our DFT code, r²SCAN+rVV10 single point with band energies, 2 runs (12 atoms, 36 k-points): 5 s (bands at 40 k-points) and 8 s (bands at 87 k-points) on 16 vCPUs (Intel Xeon).", "Our DFT code, r²SCAN+rVV10 single point with band energies (12 atoms, 36 k-points, bands at 15 k-points): 8 s on 4 vCPUs (AMD EPYC).", "Our DFT code, r²SCAN+rVV10+SOC single point with band energies, 2 runs (12 atoms, 24 k-points): 5 s (bands at 13 k-points) and 6 s (with a search for the band edges over many further k-points) on 16 vCPUs (AMD EPYC).", "Together these used 13 vCPU-minutes."]}}